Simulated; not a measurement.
{"subject": "Diffusion of one Mo adatom on monolayer 1T-HfS₂", "series": ["Adatoms on monolayer 1T-HfS₂, in which the adatom changes", "Mo adatoms on free-standing monolayers, in which the monolayer changes"], "substrate": "The cell has Hf₁₆S₃₂ and one adatom, in 14.53 × 14.53 Å at 60°, and is 18.4 Å high. The sheet is free-standing, with no atom held, and its unstrained r²SCAN+rVV10 lattice constant is 3.634 Å. The clean slab was relaxed in each semilocal method, also from one random shake, which found nothing lower by over 0.02 eV.", "method": {"r²SCAN+rVV10": "Plane-wave PAW in the DFT code, with a cutoff of 450 eV (the middle of a smooth one), 2 × 2 k-points centred on Γ, Gaussian smearing of 0.01 eV extrapolated to zero, and a dipole correction. Spin is collinear, with a free moment. Each site and saddle is converged to 0.03 eV/Å on DFT's own forces, and each saddle's DFT curvature along its path is negative or nearly zero, unless a doubt says otherwise. Forces had an SCF tolerance of 1e-6 eV an atom, which is looser than the default. Each energy had the default, and the program's search for lower electronic states.", "rev-vdW-DF2": "Converged in the same way at its own lattice constant (-0.1%), with a cutoff of 420 eV. Its points began at r²SCAN+rVV10's, and it had no search of its own for other sites or paths.", "PBEsol": "Converged in the same way at its own lattice constant (-1.0%), with a cutoff of 420 eV. Its points began at r²SCAN+rVV10's, and it had no search of its own for other sites or paths.", "HSE06+D3(BJ)": "Single points on r²SCAN+rVV10's structures, at 420 eV, with the search for lower electronic states. D3 has its published weights, under which its coefficients can jump along a path, so the barriers are HSE06's without it. Only each route's highest saddle was repeated.", "search": "The learned potential PET-MAD-S v1.6.0 and then PET-OMat-S v1.0.0, corrected to this case's 17 r²SCAN+rVV10 points, proposed the structures. From 8 unlike places it found 3 sites and traced 2 paths between sites. Exchange with the surface's atoms isn't covered. Every energy here is DFT's, but which sites a saddle joins, and the stability of each point in other directions, rest on that corrected potential.", "left_out": "The energies have no zero-point or thermal part, and no spin–orbit coupling. The cell is neutral, and the surface has no defects but those named."}, "known_errors": ["Against 87 measured barriers on flat faces, mostly of metals, r²SCAN+rVV10's median error is 26% (0.08 eV), more often too high than too low, which misses our mark of 20%. Between cases that share an adatom or a substrate and differ by over 0.1 eV, it has the right order in 169 of 186 pairs, with a mean error of 47% of the mean difference. The measurements have errors too, and those of different laboratories sometimes differ severalfold. Only 9 of them aren't on metals (Ge(001), Si(001), TiO2(110), graphene), and there the median error is 31% (0.09 eV), or 26% in PBEsol.", "Against 26 measured adsorption energies of metal atoms, nearly all on metals, r²SCAN+rVV10's median error is 26% (0.53 eV; always guessing the measured median gives 15%), and it binds too strongly in 21. That misses our mark of 10%.", "A harder search from other starts, begun on another potential, was made for 10 random cases of this sort. It changed 1 of 8 barriers by over 0.03 eV (+0.03 eV), and 1 more had a value in only one of the searches. Rearranged structures are only met by chance, and it met one over 0.1 eV below the usual search's lowest in none of those cases. In one its lowest site was 0.4 eV (15%) higher.", "In 5 random cases on sheets, a wider cell changed barriers by a mean of 0.01 eV (2% of their mean size) and at most 0.02 eV, and adsorption energies by a mean of 0.03 eV (1% of their mean size) and at most 0.08 eV. In 1 case the larger cell gave no barrier."], "meanings": "An adsorption energy is from the clean slab and the free atom, and is negative where the atom binds. A barrier for hopping is the highest saddle on the lowest route that was found from the adatom's lowest site to a copy of it, less that site's energy. A structure counts as rearranged, and not as a site, if an atom of the slab has left its place, or if the adatom lies over 2 Å below where it would touch the slab from above (by covalent radii).", "doubts": ["Some of these results are doubtful; see the notes after them."], "energies_eV": {"barrier for hopping, in the easiest direction": {"r²SCAN+rVV10": 1.396, "rev-vdW-DF2": 1.471, "PBEsol": 1.553, "HSE06": 1.425}, "adsorption energy": {"r²SCAN+rVV10": -3.076, "rev-vdW-DF2": -4.084, "PBEsol": -4.633, "HSE06+D3(BJ)": -3.305}}, "agreement_between_methods": ["The barrier for hopping spans 0.157 eV among these 4 methods, or 11% of their mean size.", "The adsorption energy spans 1.557 eV among these 4 methods, or 41% of their mean size.", "They agree on the sign of each energy that more than one of them gives."], "rates_per_second": {"about": "At 25, 100, 250 and 400 °C, for crossing one copy of that saddle from the site that its barrier counts from, by transition-state theory with no tunnelling or recrossing. Every method takes r²SCAN+rVV10's prefactors, which treat the adatom alone, on a held slab, as a quantum harmonic oscillator. The prefactors haven't been checked against measurements, and an error of 0.1 eV in a barrier changes a rate 49-fold at 25 °C and 5.6-fold at 400 °C.", "hopping, in the easiest direction": {"prefactor": "6.9e12, 6.8e12, 6.7e12, 6.7e12 (from vibrations of 5.7, 6.4 and 6.4 THz at the site, and 5.0 and 7.1 THz across the saddle)", "r²SCAN+rVV10": "1.7e-11, 9.5e-7, 2.4e-1, 2.4e2", "rev-vdW-DF2": "9.4e-13, 9.2e-8, 4.5e-2, 6.5e1", "PBEsol": "3.9e-14, 7.2e-9, 7.3e-3, 1.6e1", "HSE06": "5.6e-12, 3.9e-7, 1.3e-1, 1.4e2", "fastest_over_slowest": "4.5e2, 1.3e2, 33, 15"}}, "routes_in_r²SCAN+rVV10": {"barrier for hopping, in the easiest direction": "Routes of this height span the whole plane. On the corrected potential one of them has 2 moves, of 1.9 and 1.9 Å, and advances by (-1.8, 3.2) Å."}, "sites_and_saddles_in_r²SCAN+rVV10": {"lowest site": {"place": "the site above a chalcogen of the lower plane", "nearest_neighbours_A": "3 S at 2.32, 3 Hf at 2.92", "height_over_the_clean_slab's_outermost_atom_A": 0.75, "most_displaced_atom_of_the_slab": "S, by 0.17 Å", "adatom's_Bader_charge_e": 0.68, "adatom's_Hirshfeld_moment_muB": 0.0, "highest_filled_and_lowest_empty_level_at_the_sampled_k_points_from_the_vacuum_eV": {"r²SCAN+rVV10": [-5.75, -4.68], "HSE06+D3(BJ)": [-6.02, -4.32]}, "atoms_around_the_adatom_A": "Mo 0.00 0.00 0.00; S 1.93 -1.12 -0.65; S -1.93 -1.11 -0.65; S 0.00 2.23 -0.65; Hf 0.00 -2.01 -2.12; Hf -1.74 1.01 -2.12; Hf 1.74 1.01 -2.12; S 0.00 0.00 -3.69"}, "saddle of the hop": {"energy_over_the_lowest_site_eV": 1.396, "nearest_neighbours_A": "1 S at 2.32, 1 S at 2.36, 1 S at 2.63, 1 Hf at 2.65, 1 S at 2.99, 1 Hf at 3.03", "height_over_the_clean_slab's_outermost_atom_A": 0.39, "most_displaced_atom_of_the_slab": "S, by 0.87 Å", "adatom's_Bader_charge_e": 0.65, "adatom's_Hirshfeld_moment_muB": 1.58, "cell's_moment_muB": 2.0, "highest_filled_and_lowest_empty_level_at_the_sampled_k_points_from_the_vacuum_eV": {"r²SCAN+rVV10": [-5.41, -4.88], "HSE06+D3(BJ)": [-5.53, -4.7]}, "adatom's_rough_share_of_the_motion_along_the_path": 0.78, "atoms_around_the_adatom_A": "Mo 0.00 0.00 0.00; S -1.39 1.85 0.13; S 1.08 -1.98 -0.69; S 2.34 1.10 -0.48; Hf 0.93 0.14 -2.48; S -2.41 -1.75 -0.26; Hf -2.50 0.37 -1.67; Hf -0.87 -2.86 -2.01; S -1.08 -0.83 -3.56; Hf -0.96 3.50 -1.70; S 0.80 2.48 -3.27"}, "other site 1": {"energy_over_the_lowest_site_eV": 1.05, "nearest_neighbours_A": "1 S at 2.26, 2 S at 2.39, 1 Hf at 2.52", "height_over_the_clean_slab's_outermost_atom_A": 0.4, "most_displaced_atom_of_the_slab": "S, by 0.96 Å, with its neighbours 1 Mo at 2.26, 2 Hf at 2.57 Å", "adatom's_Bader_charge_e": 0.6, "adatom's_Hirshfeld_moment_muB": 0.0, "highest_filled_and_lowest_empty_level_at_the_sampled_k_points_from_the_vacuum_eV": {"r²SCAN+rVV10": [-5.58, -4.86]}, "atoms_around_the_adatom_A": "Mo 0.00 0.00 0.00; S -1.94 1.13 0.28; S 0.45 -2.27 -0.58; S 2.19 0.75 -0.58; Hf 0.47 -0.27 -2.46; Hf -3.03 -0.26 -1.59; Hf -1.29 2.76 -1.59; S -3.08 -2.44 -0.32; S 0.58 3.90 -0.32; S 0.39 2.02 -3.42; S -1.55 -1.35 -3.43; Hf -1.39 -3.43 -1.96; Hf 2.28 2.92 -1.96"}}, "clean_surface": {"band_edges_on_a_Γ_centred_3x3_mesh_from_the_vacuum_eV": {"r²SCAN+rVV10": [-6.71, -5.08], "HSE06+D3(BJ)": [-7.02, -4.89]}, "the_same_at_the_k_points_of_the_adatom's_runs,_which_can_miss_the_edges": {"r²SCAN+rVV10": [-6.71, -5.08], "HSE06+D3(BJ)": [-7.02, -4.89]}}, "free_atom": {"moment_muB": {"r²SCAN+rVV10": 6.0, "rev-vdW-DF2": 6.0, "PBEsol": 6.0, "HSE06+D3(BJ)": 6.0}}, "notes_on_the_results": {"doubts": ["In r²SCAN+rVV10, rev-vdW-DF2, PBEsol and HSE06+D3(BJ) the spin differs between a site and its saddle. The barrier assumes that it changes freely, and a crossing of the two states elsewhere on the path could lie higher."]}, "run_times": ["r²SCAN+rVV10 scan of a sheet's lattice constant in the DFT code (3 atoms): 15 s on 8 vCPUs (AMD EPYC).", "r²SCAN+rVV10 relaxation of a clean slab (48 atoms): 100 s on 16 vCPUs (AMD EPYC).", "search for sites and paths on the learned potential PET-MAD-S v1.6.0 (49 atoms): 132 s on 8 vCPUs (AMD EPYC).", "r²SCAN+rVV10 single points that steer the search in the DFT code, 4 runs (49 atoms): 166 to 394 s each on 16 vCPUs (AMD EPYC, AMD EPYC 9755, Intel Xeon).", "search for sites and paths on the learned potential PET-OMat-S v1.0.0, corrected to the DFT points so far, 3 runs (49 atoms): 88 to 142 s each on 8 vCPUs (AMD EPYC).", "r²SCAN+rVV10 points that settle a minimum, and its search for lower states, in the DFT code, 2 runs (49 atoms): 391 to 771 s each on 16 vCPUs (AMD EPYC, AMD EPYC 9755).", "r²SCAN+rVV10 points that settle a saddle, and its search for lower states, in the DFT code (49 atoms): 356 s on 16 vCPUs (AMD EPYC).", "r²SCAN+rVV10 single point of a clean slab, with the search for lower states, in the DFT code (48 atoms): 96 s on 16 vCPUs (AMD EPYC).", "r²SCAN+rVV10 states of a free atom in the DFT code (1 atoms): 25 s on 8 vCPUs (AMD EPYC).", "r²SCAN+rVV10 single point of a clean slab, for its band edges, in the DFT code (48 atoms): 9 s on one H200.", "r²SCAN+rVV10 single points for the adatom's vibrations in the DFT code, 2 runs (49 atoms): 96 to 533 s each on 16 vCPUs (AMD EPYC, Intel Xeon Platinum 8488C).", "rev-vdW-DF2 scan of a sheet's lattice constant in the DFT code (3 atoms): 22 s on 8 vCPUs (AMD EPYC).", "rev-vdW-DF2 relaxation of a clean slab, 2 runs (48 atoms): 21 to 74 s each on 16 vCPUs (AMD EPYC).", "rev-vdW-DF2 single point of a clean slab, with the search for lower states, in the DFT code (48 atoms): 48 s on 16 vCPUs (AMD EPYC).", "rev-vdW-DF2 states of a free atom in the DFT code (1 atoms): 18 s on 8 vCPUs (AMD EPYC).", "rev-vdW-DF2 points that settle a minimum, and its search for lower states, in the DFT code (49 atoms): 243 s on 16 vCPUs (Intel Xeon).", "rev-vdW-DF2 points that settle a saddle, and its search for lower states, in the DFT code (49 atoms): 218 s on 16 vCPUs (AMD EPYC).", "PBEsol scan of a sheet's lattice constant in the DFT code (3 atoms): 12 s on 8 vCPUs (AMD EPYC).", "PBEsol relaxation of a clean slab, 2 runs (48 atoms): 11 to 49 s each on 16 vCPUs (AMD EPYC).", "PBEsol single point of a clean slab, with the search for lower states, in the DFT code (48 atoms): 43 s on 16 vCPUs (AMD EPYC).", "PBEsol states of a free atom in the DFT code (1 atoms): 10 s on 8 vCPUs (AMD EPYC).", "PBEsol points that settle a minimum, and its search for lower states, in the DFT code (49 atoms): 436 s on 16 vCPUs (Intel Xeon).", "PBEsol points that settle a saddle, and its search for lower states, in the DFT code (49 atoms): 686 s on 16 vCPUs (Intel Xeon).", "HSE06+D3(BJ) single point of a clean slab, with the search for lower states, in the DFT code (48 atoms): 32 s on one H200.", "HSE06+D3(BJ) states of a free atom in the DFT code (1 atoms): 21 s on 8 vCPUs (AMD EPYC).", "HSE06+D3(BJ) single point of a clean slab, for its band edges, in the DFT code (48 atoms): 13 s on one H200.", "HSE06+D3(BJ) single points, with the search for lower states, in the DFT code (49 atoms): 851 s on 32 vCPUs (AMD EPYC)."]}